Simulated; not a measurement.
{"material": "amorphous Hf₅₂Ta₂₇Al₂₁ oxide", "family": "amorphous high-κ oxides", "design": {"base": "Hf", "second": "Ta", "second_percent": 27, "third": "Al", "third_percent": 21, "fourth": null, "fourth_percent": 0, "nitrogen": 0}, "nominal_atomic_percent": {"Al": 6.93, "Hf": 17.16, "O": 67.0, "Ta": 8.91}, "method": "One cell of this glass, which learned potentials quenched from the melt and DFT then relaxed. One cell's values scatter about the glass's. Springs kept the hot anions from pairing. So fast a quench leaves more disorder than a real glass has, and the composition may really crystallise or unmix. VASP then calculated the cells in r²SCAN+rVV10 at one k-point, without spin. A cell counts as relaxed if no force is over 0.15 eV/Å. A learned potential proposes how the ions follow a strain or a field, and directions in which it slides are pinned. That can leave one cell's modulus a fifth too high. The moduli are Voigt's averages, an upper bound. Neighbours are counted within 1.32 times the cation's usual distance to its three nearest anions, and their means are over the cations. The mean bond length averages each kind of bond's median. The formation energy is from the elements' crystals and molecules, whose runs had their own cutoff and k-meshes, with no correction. The electrons' responses are plain r²SCAN's. The spectrum is of independent electrons on a finer mesh, with the empty bands raised by HSE06's shift. Tauc's line is fitted where α is 30,000 to 200,000 per cm, and no gap is given where it ends well below the cells' lowest transitions. The index is at 633 nm, from ε∞ in a finite field, with that spectrum's dispersion.", "check_against_measurements": {"summary": "Against measurements on dense films and bulk glasses of oxides and oxynitrides, this method's mean error, and its root-mean-square error in a change, were: density 1% low and 5% (45 cases); Young's modulus 18% low and 21% (29 cases); index 1% high and 3% (34 cases); dielectric constant κ 3% low and 37% (76 cases); Tauc gap 13% low and 23% (31 cases, and 1 with no value). Over amorphous materials of all sorts, they were 1% high and 2% for 50 bond lengths, and 1% high and 13% for 53 coordination numbers. No formation energy or thermal conductivity was compared.", "properties": {"density": {"bar": "met", "least_change_taken_as_resolved": "12%"}, "Young's modulus": {"bar": "missed, with an error in a change of 21% (23% among films), against a bar of 11% and 64% for predicting no change", "least_change_taken_as_resolved": "26%"}, "refractive index": {"bar": "missed, with an error in a change of 4.1% among films, against a bar of 3.5% and 19% for predicting no change", "least_change_taken_as_resolved": "7%"}, "dielectric constant κ": {"bar": "missed, with an error in a change of 37% (45% among films), against a bar of 15% and 90% for predicting no change", "least_change_taken_as_resolved": "57%"}, "Tauc gap": {"bar": "missed, with an error in a change of 23%, against a bar of 9% and 39% for predicting no change", "least_change_taken_as_resolved": "26%"}, "mean bond length": {"bar": "missed, with an error in a change of 2.7% among films, against a bar of 2% and 22% for predicting no change", "least_change_taken_as_resolved": "4%"}, "mean coordination number": {"bar": "missed, with an error in a change of 13% (15% among films), against a bar of 10% and 69% for predicting no change", "least_change_taken_as_resolved": "17%"}}}, "atoms_in_the_cell": {"Al": 7, "Hf": 17, "O": 67, "Ta": 9}, "density_g_per_cm3": 8.258, "youngs_modulus_gpa": 154.498, "mean_coordination": 5.97, "mean_bond_length_angstrom": 2.022, "formation_energy_ev_per_atom": -3.416, "static_dielectric_constant": 19.708, "refractive_index": 2.079, "tauc_gap_ev": 5.021, "bulk_modulus_gpa": 137.01, "shear_modulus_gpa": 58.876, "electronic_dielectric_constant": 4.182, "hse06_gap_between_levels_at_gamma_ev": 4.893, "failures": [], "structure_from_the_learned_potential": {"cubic_cell_side_angstrom": 10.712, "positions_angstrom": {"Al": [[3.782, 7.551, 8.269], [9.011, 1.227, 8.914], [4.55, 1.432, 8.65], [10.141, 2.895, 2.01], [10.342, 8.28, 1.33], [10.499, 8.792, 6.576], [2.262, 7.002, 5.161]], "Hf": [[3.975, 3.807, 0.329], [9.0, 4.724, 8.047], [1.475, 1.524, 10.343], [6.515, 10.106, 8.041], [9.559, 5.455, 0.55], [4.5, 5.129, 6.255], [7.031, 2.294, 6.22], [7.138, 3.145, 10.5], [4.539, 8.863, 5.755], [4.451, 9.656, 0.382], [3.18, 1.38, 2.994], [8.206, 10.449, 0.897], [1.484, 8.624, 9.858], [2.044, 8.98, 2.924], [10.217, 0.162, 3.989], [10.141, 6.979, 4.065], [10.574, 3.353, 5.453]], "O": [[2.019, 2.959, 3.645], [0.236, 4.67, 7.142], [0.418, 4.384, 1.799], [4.81, 5.555, 10.571], [4.572, 3.871, 4.603], [8.101, 6.136, 6.691], [3.06, 2.025, 1.13], [10.095, 9.635, 0.105], [5.913, 3.848, 6.761], [7.401, 5.969, 0.811], [1.456, 6.833, 3.364], [3.038, 4.446, 7.505], [1.074, 9.365, 7.966], [9.467, 8.3, 7.895], [3.521, 8.283, 9.894], [5.236, 0.053, 9.619], [7.277, 0.803, 4.841], [8.847, 3.338, 6.405], [1.497, 0.186, 3.513], [1.128, 2.045, 6.2], [6.243, 10.516, 1.468], [5.397, 7.988, 1.164], [5.134, 2.718, 9.704], [8.565, 0.117, 2.778], [3.269, 4.764, 1.998], [9.143, 8.389, 5.298], [10.079, 2.217, 3.725], [3.511, 10.158, 2.099], [5.823, 3.462, 1.318], [8.724, 3.012, 9.002], [2.291, 10.419, 10.46], [0.693, 7.569, 5.684], [1.494, 8.284, 1.169], [0.108, 1.631, 1.033], [5.188, 1.761, 3.123], [8.728, 3.667, 1.159], [8.006, 1.399, 10.557], [8.217, 8.382, 1.073], [3.259, 8.214, 4.28], [2.024, 6.676, 8.863], [2.678, 5.318, 4.929], [7.27, 3.365, 4.263], [10.676, 5.002, 4.355], [5.821, 5.722, 2.923], [8.178, 10.111, 9.357], [8.493, 6.296, 9.418], [10.58, 8.979, 3.062], [3.284, 7.25, 6.59], [7.974, 0.93, 7.5], [5.519, 1.075, 7.233], [5.097, 6.334, 8.141], [0.109, 1.127, 8.838], [6.808, 8.133, 9.289], [10.623, 10.465, 5.921], [2.829, 10.332, 6.158], [5.56, 6.861, 5.459], [2.792, 1.328, 8.439], [9.905, 6.703, 2.052], [2.189, 3.608, 9.934], [4.651, 9.06, 7.729], [6.939, 4.582, 9.059], [4.749, 10.433, 4.469], [10.467, 7.343, 10.386], [8.057, 6.633, 3.845], [10.539, 4.797, 9.588], [6.632, 8.749, 3.542], [6.689, 9.059, 6.289]], "Ta": [[5.824, 3.802, 3.289], [6.304, 10.708, 3.493], [1.583, 0.461, 7.151], [8.842, 8.26, 9.594], [6.285, 6.239, 9.644], [7.429, 7.39, 5.529], [1.858, 4.8, 3.176], [1.571, 4.878, 8.556], [6.729, 7.198, 2.199]]}}, "structure_relaxed_by_dft": {"cubic_cell_side_angstrom": 10.6, "positions_angstrom": {"Al": [[3.633, 7.614, 8.085], [8.942, 1.728, 8.666], [4.427, 1.501, 8.588], [9.964, 2.709, 2.09], [10.147, 7.963, 1.258], [10.39, 8.795, 6.489], [2.285, 6.887, 5.049]], "Hf": [[3.803, 3.542, 0.505], [8.465, 4.84, 7.391], [1.374, 1.393, 10.36], [6.439, 10.157, 7.959], [9.405, 5.277, 0.244], [4.551, 5.175, 6.36], [6.821, 2.423, 6.005], [7.005, 3.192, 10.436], [4.472, 8.939, 5.581], [4.389, 9.608, 0.343], [3.129, 1.173, 3.246], [8.523, 10.498, 0.696], [1.388, 8.414, 9.76], [2.008, 8.742, 2.776], [9.971, 10.48, 3.967], [10.045, 6.726, 4.027], [0.002, 3.092, 5.417]], "O": [[2.02, 2.745, 4.075], [0.167, 4.579, 7.191], [0.714, 3.868, 1.995], [4.022, 5.459, 0.006], [4.95, 3.538, 5.086], [8.572, 6.347, 5.929], [2.812, 1.845, 1.344], [10.141, 9.443, 10.572], [6.564, 4.364, 6.82], [7.257, 6.009, 0.701], [1.5, 6.553, 3.356], [3.201, 4.3, 7.556], [1.048, 9.223, 7.864], [9.16, 8.401, 7.674], [3.508, 8.196, 9.747], [5.134, 0.094, 9.458], [7.193, 0.962, 4.681], [8.804, 3.1, 6.252], [1.404, 10.596, 3.475], [1.33, 2.19, 6.512], [6.245, 10.451, 1.322], [5.336, 7.826, 0.935], [5.048, 2.623, 9.773], [8.351, 0.026, 2.712], [3.575, 4.265, 2.456], [9.12, 8.766, 5.029], [9.966, 1.994, 3.768], [3.514, 9.942, 2.108], [5.807, 3.622, 1.357], [8.595, 3.467, 8.947], [2.213, 10.194, 10.483], [0.686, 7.556, 5.533], [1.464, 7.89, 1.097], [10.324, 1.297, 1.06], [5.141, 1.845, 2.974], [8.669, 3.595, 1.203], [7.98, 1.484, 10.217], [8.252, 8.329, 1.053], [3.282, 8.09, 4.138], [1.936, 6.616, 8.63], [2.921, 5.228, 4.966], [7.305, 3.513, 3.996], [0.079, 4.811, 4.43], [5.775, 5.797, 2.968], [7.862, 9.869, 9.4], [8.577, 6.072, 8.97], [10.447, 8.681, 2.91], [3.297, 7.246, 6.425], [7.793, 1.107, 7.475], [5.378, 1.325, 7.134], [4.821, 6.301, 8.151], [0.039, 1.242, 8.783], [6.638, 7.826, 9.145], [10.569, 10.538, 5.938], [2.824, 10.286, 6.005], [5.717, 6.871, 5.556], [2.74, 1.078, 8.528], [9.875, 6.298, 1.934], [2.275, 3.232, 9.793], [4.616, 9.052, 7.561], [6.43, 4.76, 9.358], [4.623, 10.538, 4.312], [10.232, 7.17, 10.181], [8.05, 6.904, 3.544], [0.353, 4.626, 9.927], [6.387, 8.725, 3.568], [6.623, 9.268, 6.116]], "Ta": [[5.683, 3.869, 3.308], [6.268, 0.164, 3.254], [1.595, 0.443, 7.124], [8.576, 8.035, 9.379], [5.578, 6.287, 9.903], [7.384, 7.723, 5.238], [1.925, 4.525, 3.31], [1.57, 4.74, 8.473], [6.734, 7.193, 2.102]]}}, "run_times": ["melt and quench on the learned potential PET-MAD-S 1.6 (with VASP's single points, to correct its pressure), 6 runs (100 to 103 atoms): 6,365 to 7,003 s each on 4 vCPUs (AMD EPYC).", "r²SCAN+rVV10 relaxation in VASP, 6 runs (100 to 103 atoms): 386 to 1,543 s each on 16 vCPUs (AMD EPYC, Intel Xeon).", "r²SCAN response to a field in VASP, 4 runs (100 to 103 atoms): 962 to 2,536 s each on 16 vCPUs (AMD EPYC, Intel Xeon).", "r²SCAN+rVV10 force constants in VASP, 4 runs (100 to 103 atoms): 822 to 907 s each on 16 vCPUs (AMD EPYC).", "r²SCAN+rVV10 elastic constants in VASP, 6 runs (100 to 103 atoms): 959 to 1,941 s each on 16 vCPUs (AMD EPYC, Intel Xeon).", "HSE06 levels in VASP, 4 runs (100 to 103 atoms): 135 to 316 s each on 16 vCPUs (AMD EPYC, Intel Xeon).", "r²SCAN optical spectrum in VASP, 4 runs (100 to 103 atoms): 510 to 762 s each on 16 vCPUs (AMD EPYC, Intel Xeon)."]}